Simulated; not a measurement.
{"formula": "MgZnTe2", "space_group": "I-42d", "property": "point defect", "of": {"defect": "Mg vacancy"}, "method": {"name": "HSE06 supercell at one k-point, with the atoms held where r²SCAN+rVV10 left them after a search in PBEsol, and corrected for its size", "program": "VASP 6.6.1, with our DFT code for the band gap and the permittivities, and pydefect 0.10.1 for the correction", "known_error": "This sort of defect wasn't checked systematically, but donors' levels deeper than 0.1 eV were 0.3 eV from measured ones on average, and anion vacancies' 0.5 eV; it binds localised holes less deeply than our study in r²SCAN, by up to 2 eV in the widest gaps."}, "notes": ["Charges from +4 to −2 were calculated, in a supercell of 48 atoms whose images lie 11.7 Å apart. There, at one mean-value k-point, away from Γ, VASP relaxed 44 defect structures with PBEsol, and then, with r²SCAN+rVV10, the best at each charge that the defect held. A relaxation stops, often at its first step in the second functional, once it is predicted to gain under 4 meV more in the first or 8 meV in the second, and that gain is counted. One that runs out of steps may have up to 50 meV left. The size correction (after Kumagai and Oba) uses a static permittivity of 8.6 to 8.7 by axis.", "At a charge of 0 or above, the vacancy's holes can bond the anions around it in many ways. So further starting structures brought those anions together, or moved one towards the empty site. The most promising new structures, if any, were also relaxed in r²SCAN+rVV10, and count where it finds them clearly lower. A still lower one isn't ruled out.", "The remaining notes are on the crystal's structure and ground state.", "The gap in r²SCAN+rVV10 is typically 20 to 30% too narrow, by our tests.", "With spin–orbit coupling a gap in r²SCAN+rVV10 is usually too narrow, so it needn't be nearer the real one than the gap without."], "caution": "Some of these results are doubtful; see the notes after them.", "structure": {"cell": {"a": 6.289, "c": 12.42}, "sites": [["Mg", "4a", 0, 0, 0], ["Zn", "4b", 0, 0, 0.5], ["Te", "8d", 0.2686, 0.25, 0.125]], "relaxed_in": "r²SCAN+rVV10", "starting_structure": "a calculated one from the Alexandria database"}, "values": {"host_band_gap_eV": 2.79, "stable_charges": [2, 0, -1, -2], "further_charges_may_be_stable": true, "transition_levels": [{"charges": "+2/0", "above_valence_band_eV": 0.43, "below_conduction_band_eV": 2.36}, {"charges": "0/-1", "above_valence_band_eV": 0.76, "below_conduction_band_eV": 2.03}, {"charges": "-1/-2", "above_valence_band_eV": 0.85, "below_conduction_band_eV": 1.94}]}, "ground_state": {"method": "r²SCAN+rVV10", "program": "our DFT code", "energy_above_hull_meV_per_atom": 16, "magnetic_order": "none"}, "notes_on_the_results": {"notes": ["VASP then ran HSE06 on five of the defect's structures and on the perfect cell, with the atoms held. Those are the states that were stable in r²SCAN or might become so, and the hybrid hasn't tested any other charge. The valence-band top is the perfect cell's highest level, moved by r²SCAN's step from its k-point to the true top, and the gap of 2.8 eV is HSE06's by our DFT code. These values leave out spin–orbit coupling, which narrows the ground state's gap by 0.26 eV.", "As the Fermi level rises through the gap, the defect's charge goes from +2 to 0, then −1, then −2. (+2/0) lies 0.43 eV above the valence-band top and 2.36 eV below the conduction-band bottom. It takes more than one electron at once, and there the charge +1 lies at most 0.43 eV higher (which is what a free hole adds to the charge of 0), so the size of any negative U isn't known. (0/−1) lies 0.76 eV above the valence-band top and 2.03 eV below the conduction-band bottom. (−1/−2) lies 0.85 eV above the valence-band top and 1.94 eV below the conduction-band bottom.", "Counting from the valence-band top, the study from r²SCAN+rVV10's energies, in the same gap, has (+2/−1) unsettled at 0.33 eV; (−1/−2) at 1.13 eV. That study's energy at a charge of −1 isn't plain r²SCAN's, whose self-interaction tends to spread a carrier. The trapped hole's energy is taken from its orbital, as calculated in the same structure without that carrier.", "At a charge of −2, its 4 nearest Te (at first 2.78 Å away) move about 0.2 Å inwards. At a charge of −1, with one unpaired electron and 60% of the atoms' spin on one Te, its 4 nearest Te (at first 2.78 Å away) move by up to 0.2 Å outwards and 0.3 Å inwards. At a charge of 0, one Te atom nearby moves 1.1 Å towards the site, and then has 1 Zn at 2.70 Å, 1 Mg at 2.86 Å and 1 Te at 2.88 Å. At a charge of +2, one Te atom nearby moves 3.4 Å, into the empty site, and then has 3 Te at 2.90 to 2.98 Å.", "With self-interaction taken out, the study in r²SCAN traps a hole 1.13 eV from the valence-band top, at a charge of −1. Methods can differ by half an eV or more on such a carrier, even on one structure.", "These further numbers aren't settled. Another state at a charge of −1 isn't counted, since a carrier has a wide orbital, which in so small a cell gains too much by exchange with itself. If it is counted, then by HSE06's own states, at +2, 0, −1 and −2, (0/−1) lies 0.74 eV above the valence-band top, and (−1/−2) lies 0.87 eV above the valence-band top. The energy of so spread a hole depends on the cell. At its one k-point, the perfect crystal's highest filled level lies 0.11 eV below the valence-band top, and the hole gains up to 0.09 eV by exchange with itself.", "At a charge of +2 it has in effect become Te on Mg's site beside a vacancy of Te. No barrier to that change was calculated, so a plain vacancy may persist, with other levels. Only the nearest neighbours are listed, so longer bonds may be left out.", "The charge −1 is stable by only 0.04 eV, which is within this method's error, so it may not be stable at all. HSE06 often makes so wide a gap too narrow, by a few tenths of an eV or, in the widest, by over 2 eV, so levels may lie further from one edge or both than is given, and one just inside the true gap may be missed."]}, "run_times": {"this_property": ["Our DFT code, r²SCAN single point, 2 runs (8 atoms): 8 s (36 k-points) and 10 s (147 k-points) on 4 vCPUs (AMD EPYC).", "Our DFT code, r²SCAN single point with band energies, 3 runs (8 atoms): from 8 s (36 k-points, bands at 3 k-points) to 14 s (36 k-points, bands at 39 k-points) on 4 vCPUs (AMD EPYC), summing to 34 s.", "Our DFT code, HSE06 single point with band energies (8 atoms, 75 k-points, bands at 3 k-points): 77 s on 16 vCPUs (AMD EPYC).", "Our DFT code, r²SCAN DFPT Γ-point phonons, permittivity and Born charges with their ground state (8 atoms, 75 k-points, further k-points of its own for the field's response): 46 s on 16 vCPUs (AMD EPYC).", "pydefect, finite-size charge corrections, 58 runs: 2 to 3 s each on 4 vCPUs, summing to 2.1 min.", "Its runs, timed or not, include those on the perfect crystal, and the semilocal search for the defect's structures."]}}